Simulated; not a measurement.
{"formula": "LiHoO2", "space_group": "P2_1/c", "property": "effective masses", "method": {"name": "r²SCAN without spin–orbit coupling or phonons, as the bare bands' conductivity masses, averaged over each edge's carriers at 300 K", "program": "Our DFT code and BoltzTraP2 26.3.1", "known_error": "We have no test with 4f electrons in the core, and in our tests against HSE06 with spin–orbit coupling, r²SCAN's mean masses were 8% off for the electrons of 12 semiconductors and 13% off for the holes of nine, which were mostly too light."}, "notes": ["A carrier's mass is the harmonic mean over directions.", "The distance to the next band is the least at one k-point, among the states within 0.1 eV of the edge.", "Real 4f levels, which are left out, can lie within the gap, and then take the place of a band edge.", "Coordinates of k are in the reciprocal axes of the conventional cell.", "The remaining notes are on the crystal's structure and ground state.", "A real form can lie above another if it is made at high pressure or temperature. DFT can also misrank two forms, as r²SCAN puts rutile above anatase, and hcp Co above bcc.", "Ho is calculated as trivalent, with its 4f electrons held in the core, so their moment and levels are left out. Its PAW file is pslibrary's, regenerated with an added f projector that was set by agreement with VASP.", "The gap in r²SCAN is usually too narrow, but the 4f levels that are left out, above all Pr's and Tb's, can really lie inside a wide gap, and make the real one narrower still."], "caution": "The crystal's structure or ground state is in some doubt; see the notes after the results.", "structure": {"cell": {"a": 6.144, "b": 6.086, "c": 6.236, "beta": 119.42}, "sites": [["Li", "4e", 0.2062, 0.157, 0.432], ["Ho", "4e", 0.2676, 0.6311, 0.5231], ["O", "4e", 0.0474, 0.6079, 0.7364], ["O", "4e", 0.4869, 0.1742, 0.1509]], "relaxed_in": "r²SCAN", "starting_structure": "a calculated one from the Materials Project"}, "values": {"electron_mass_mₑ": 0.47, "electron_masses_by_direction_mₑ": {"at 8° from [10−1]": 0.38, "along b": 0.52, "at 9° from [101]": 0.54}, "electron_density_of_states_mass_mₑ": 0.47, "effective_density_of_conduction_states_at_300_K_per_cm3": 8.1e+18, "conduction_bottom_at": "Γ", "distance_to_the_next_conduction_band_eV": 1.24, "hole_mass_mₑ": 1.6, "hole_masses_by_direction_mₑ": {"at 4° from [101]": 1.1, "along b": 1.2, "at 3° from [10−1]": 21}, "hole_density_of_states_mass_mₑ": 5.6, "effective_density_of_valence_states_at_300_K_per_cm3": 3.4e+20, "valence_top_at": "near k = (0.21, 0, −0.26)", "distance_to_the_next_valence_band_eV": 0.0}, "ground_state": {"method": "r²SCAN", "program": "our DFT code", "energy_above_hull_meV_per_atom": 13, "magnetic_order_without_4f_moments": "none"}, "notes_on_the_results": {"notes": ["The valence band comes within 0.02 eV of its top at Γ too.", "The remaining notes are on the crystal's structure and ground state.", "The crystal lies 13 meV per atom above another structure of this formula, one built by analogy with a form of LiDyO₂, in space group Pnma."]}, "run_times": {"this_property": ["Our DFT code, r²SCAN single point with band energies, 5 runs (16 atoms, 48 k-points): from 8 s (bands at 86 k-points) to 16 s (bands at 320 k-points) on 16 vCPUs (AMD EPYC), summing to 57 s.", "Our DFT code, r²SCAN single point with band energies (16 atoms, 48 k-points, bands at 1 k-point): 10 s on 4 vCPUs (AMD EPYC).", "BoltzTraP2, band interpolation and Boltzmann transport (16 atoms, 6 bands, 595 irreducible k-points): 11 s on 4 vCPUs (AMD EPYC).", "Together these used 17 vCPU-minutes."]}}